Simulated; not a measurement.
{"formula": "KNaGdTaO5", "space_group": "P4/nmm", "property": "band gap and magnetic moments under pressure", "method": {"name": "r²SCAN, from cells of slightly less and more volume with the shape and atoms relaxed, at 0 K", "program": "dft", "known_error": "In our tests of r²SCAN on nine mostly stiff crystals without moments, the gap's dE/d ln V was on average 1.0 eV from the measured one and its dE/dP 7 meV per GPa, though a soft crystal's error per GPa can be many times that, and those tests say nothing of a magnet's slopes."}, "notes": ["The slopes leave out spin–orbit coupling, which can change them.", "The remaining notes are on the crystal's structure and ground state.", "In a wide-gap oxide of Ti, V, Nb, Ta, Mo or W, the gap in r²SCAN is typically 0 to 15% below the measured edge of absorption, by our tests.", "r²SCAN can choose the wrong magnetic order, or give one to a crystal that really has none."], "caution": "Some of these results are doubtful; see the notes after them.", "structure": {"origin_choice": 2, "cell": {"a": 5.666, "c": 8.215}, "sites": [["K", "2a", 0.75, 0.25, 0], ["Na", "2c", 0.25, 0.25, 0.2413], ["Gd", "2b", 0.75, 0.25, 0.5], ["Ta", "2c", 0.25, 0.25, 0.7394], ["O", "2c", 0.25, 0.25, 0.9641], ["O", "8j", 0.018, 0.018, 0.6677]], "relaxed_in": "r²SCAN", "starting_structure": "a calculated one from the Materials Project"}, "values": {"gap_slope_with_pressure_meV_per_GPa": 2.8, "gap_slope_with_log_volume_eV": -0.24, "least_direct_gap_slope_with_log_volume_eV": -0.25, "log_moment_slope_with_log_volume": 0.02, "hydrostatic_bulk_modulus_GPa": 84.7}, "ground_state": {"method": "r²SCAN", "program": "dft", "energy_above_hull_meV_per_atom": 0, "band_gap_eV": 3.72, "band_gap_with_spin_orbit_eV": 3.7, "magnetic_order": "ferromagnetic", "kind_of_order_is_decided_in_this_method": false}, "notes_on_the_results": {"notes": ["With 2% less and more volume (steps of 0.02 in ln V), and the shape and atoms relaxed, in the same magnetic order, the pressure changes by +1.79 and −1.60 GPa, which is a bulk modulus of 84.7 GPa. Each 1% of volume changes a by 0.25% and c by 0.51%.", "The r²SCAN gap changes by +1 meV when squeezed and by −8 meV when stretched, so dE/d ln V is −0.24 eV and dE/dP is 2.8 meV per GPa. The two sides differ, so that slope is rough.", "The gap stays direct, so the least direct gap has nearly the same slope.", "The integral of the spin density's size, which is 0.78 μB per atom, changes by −0.03% when squeezed and by +0.03% when stretched, so d ln m/d ln V is 0.02. The net moment doesn't change.", "A slope of under 1 eV in the volume is within the method's error, so even its sign is unsure.", "The remaining notes are on the crystal's structure and ground state.", "The magnetic order is undecided, since the lowest states are too close to rank with confidence.", "The gap depends on the order: in r²SCAN and on the same k-points, another state, with opposed spins and no net moment, has a gap that is 0.31 eV wider."]}, "run_times": {"this_property": ["r²SCAN relaxation in a fixed cell, 5 runs (18 atoms, 150 k-points, spin-polarised): from 19 s (4 steps) to 33 s (5 steps) on 16 vCPUs (AMD EPYC), summing to 2.0 min.", "r²SCAN single point with band energies, 3 runs (18 atoms, 150 k-points, spin-polarised): from 16 s to 32 s (both of those: bands at 27 k-points) on 16 vCPUs (AMD EPYC), summing to 66 s.", "Together these used 50 vCPU-minutes."]}}